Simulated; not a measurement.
{"formula": "Li4VN3", "space_group": "Ibca", "property": "spin–orbit splittings at the band edges", "method": {"name": "r²SCAN with spin–orbit coupling", "program": "dft", "known_error": "In our tests on 11 semiconductors with no atom heavier than tellurium, r²SCAN's split-off energies were typically 5% under the measured ones (in Carrier and Wei, arXiv:cond-mat/0403409), while its gaps are usually too narrow, and its spin splittings have had only one test against measurement (Sakano et al., arXiv:1205.3005)."}, "notes": ["The bands, and so the gap, were made self-consistent with spin–orbit coupling, with no atom moved.", "The crystal has an inversion, which with time reversal keeps every level twofold, so no band's spins are split.", "Coordinates of k are in the reciprocal axes of the conventional cell.", "The remaining notes are on the crystal's structure and ground state.", "The gap in r²SCAN is typically 20 to 30% too narrow, by our tests."], "structure": {"cell": {"a": 4.781, "b": 9.319, "c": 13.487}, "sites": [["Li", "8c", 0.1109, 0, 0.25], ["Li", "8e", 0, 0.25, 0.2244], ["Li", "16f", 0.0384, 0.035, 0.0811], ["V", "8e", 0, 0.25, 0.419], ["N", "8d", 0.25, 0.356, 0], ["N", "16f", 0.1644, 0.1264, 0.8394]], "relaxed_in": "r²SCAN", "starting_structure": "a guess, made by putting other elements into another crystal's structure, and relaxing or resizing it with learned potentials"}, "values": {"r²SCAN_gap_without_the_coupling_eV": 2.26, "r²SCAN_gap_with_the_coupling_eV": 2.26, "valence_top_at": "near k = (0.36, 0, 0)", "conduction_bottom_at": "Γ", "valence_spin_splitting_meV": 0, "valence_spin_splitting_coefficient_α_eV_Å": 0, "conduction_spin_splitting_meV": 0, "conduction_spin_splitting_coefficient_α_eV_Å": 0}, "ground_state": {"method": "r²SCAN", "program": "dft", "energy_above_hull_meV_per_atom": 0, "magnetic_order": "none"}, "notes_on_the_results": {"notes": ["Without the coupling, neither edge is a threefold level that lies clear of the other bands, so no split-off energy is given."]}, "run_times": {"this_property": ["r²SCAN+SOC single point with band energies (32 atoms, 45 k-points, with a search for the band edges over many further k-points): 10 s on 16 vCPUs (AMD EPYC)."]}}